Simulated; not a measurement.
{"title": "Selective deposition: binding and first reactions of BuSH [butanethiol] on bare CoSi₂(111), ending in a Si–Co–Si trilayer", "notation": "A star marks what is bound to the surface.", "series": [{"series": "Selective deposition: BuSH [butanethiol] on each surface", "what_changes": "the surface"}, {"series": "Selective deposition: each inhibitor on bare CoSi₂(111), ending in a Si–Co–Si trilayer", "what_changes": "the inhibitor"}], "method": {"slab": "The slab was cut from the bulk crystal, with 3 Si–Co–Si trilayers. The lowest is held at the bulk's places. For this record DFT relaxed all but the 27 held atoms of the slab's 81 (Co₂₇Si₅₄), in a periodic cell of 11.26 by 11.26 Å at 120° (1.10 nm²) that is 27.5 Å high.", "dft": "Plane-wave PAW DFT in our DFT code, with a cutoff of 510 eV (around which the plane waves fade out), a 3×3 mesh of k-points shifted from Γ by 0.5 and 0.5 of a step, Gaussian smearing of 0.2 eV and a dipole correction. Each gas is one molecule in a box, at the same cutoff. Structures were converged on r²SCAN+rVV10's own forces, to 0.03 eV/Å unless a doubt says otherwise, by our optimiser, in which a learned potential only chooses the next point. Each energy is then a single point with a search for lower electronic states, magnetic ones included. The values in optB88-vdW, rev-vdW-DF2 and RPBE are such single points on r²SCAN+rVV10's structures, and not those methods' own minima or saddles. RPBE has no dispersion term, so can put a state that dispersion binds, as it does a large adsorbed molecule, far too high.", "search_for_poses": "Poses of the whole molecule were proposed by the learned potential PET-MAD-S 1.6.0 and another learned potential, from 240 starts and by brief heating. DFT relaxed 6 of the lowest. The bound state is the lowest that stayed whole, of those and of the reactions' own starts, and a lower one may exist.", "search_for_reactions": "The sorts of reaction were chosen by rule, from the molecule's groups and the face's sites. Each was searched with the potential PET-MAD (PET-MAD-S 1.6, learned from r²SCAN without spin), with D3(BJ) added, from many docked starts at a few sites of each kind and from the lowest poses, by climbing from half-made bonds and by driving them. DFT followed the likeliest paths of the likeliest sorts, going by their tops and by how firmly their products are held. A product is its own path's, and a lower one may lie at another site. A saddle has a negative curvature in DFT, and was followed down on both sides. No barrier was searched for between the gas, the bound state and a path's own start. A lower path, or another reaction altogether, may exist.", "warnings": "The optimiser's points go through the program's interface for dynamics, which can warn of a trajectory's energy whenever the search jumps to an unrelated structure. A real change of electronic state at a given structure shows against its single point, and is then listed as a doubt.", "states": "All of these are r²SCAN+rVV10's, unless a key names another method. An atom's number is its place in the cell, and a bonded neighbour is any atom within about 1.3 times the sum of the covalent radii, which at a saddle can be a mere contact. Energies count from the surface before the step, with any arriving gas far away. An imaginary wavenumber is from DFT's curvature along a direction that the optimiser's model gave, so its size is a lower limit. Atoms' moments are Hirshfeld's. Where a molecule has no bound empty level, its LUMO is a state of its box. A d band's centre is taken from 10 eV below the Fermi level to 5 eV above. The dipole is the whole cell's, and is positive where its positive end is on top. Lists of vibrations hold the other atoms still, and so can give a smaller imaginary one. Positions are those of the molecule and the atoms that hold it, with the vacuum along +z."}, "known_errors": ["This method's transition states missed our check against measurements: r²SCAN+rVV10 put 18 of 19, mostly of small molecules on silicon and metals, lower against the gas than experiments do, and was off by 0.38 eV on average (76% of their mean size, or 3.7 decades in a rate at 250 °C), and rev-vdW-DF2 by 0.30 eV (59%). A second check judged r²SCAN+rVV10's mean errors by pass marks that we fixed beforehand. Its measurements are mostly of small molecules, and its desorptions mostly of weakly bound ones, near 200 K. The 55 free-energy barriers to desorption from metals were 22% off, mostly too high, which passes, but is no better than guessing one value for all (rev-vdW-DF2 was 30% off, mostly too low, and misses). Without Au and Ag r²SCAN+rVV10's error is 32%, which would miss. The 31 on bare oxides and graphite were 18% off, which passes (rev-vdW-DF2 was 29% off, and misses). The 20 prefactors of desorption were 1.5 decades off, mostly too high, which only just passes, but is no better than guessing one value for all. The 16 free-energy barriers to a first reaction on metals were 26% off, mostly too low, which misses (rev-vdW-DF2 was 26% off, mostly too low, and misses). The 14 free-energy barriers to a layer's decomposition on metals were 51% off, mostly too high, which misses, and is no better than guessing one value for all (rev-vdW-DF2 was 50% off, and misses). The worst was four times too high, in a perfect layer that left its fragments no free site, and 3 more layers gave no value. The 10 chances that a precursor reacts at a collision were 4.2 decades off, too high in 8, which misses, and is no better than guessing one value for all (rev-vdW-DF2 was 4.0 decades off, too high in 8, and misses). About half of those references are our estimates from the dose that saturates a face, whereas the calculation is for its best site. The 12 chances that H₂ or CH₄ reacts at a collision with a metal were 1.6 decades off, too high in 12, which passes (rev-vdW-DF2 was 1.0 decades off, too high in 10, and passes). The 43 full layers' densities were 27% off, which misses. On metals the outcome was right for 42 of 43 molecules that react on heating, and 18 of 27 that leave whole, which misses. Another 5 of its slowest cases hadn't ended. No rate was checked for a precursor of Mo, Ru or Hf, on a native oxide, or for any precursor on a layer.", "In r²SCAN+rVV10, 39 bound states moved by 0.02 eV on average (1% of the binding), and by 0.2 eV at most. The tops of 34 fastest reactions moved by 0.11 eV (11% of the barrier): four were lower by 0.1 to 0.5 eV, and three were higher, the worst by 0.8 and 1.2 eV. Once a slower reaction's top fell by 0.5 eV, which made it the fastest. Both searches share their potentials and their rules for sites, so they can miss the same path.", "Four cases with cobalt's spin, three of them on its oxide, were repeated in VASP as r²SCAN+rVV10 single points. Of their 14 energies, 12 agree within 0.03 eV (by 1% of their mean size, on average). The other two are 0.4 and 1.1 eV higher in VASP (32% and 24%), which kept another spin in the first, and probably another electronic state in the second. Two repeats on the metal didn't finish.", "Outside the rates, energies are electronic ones, extrapolated to no smearing, with no zero-point, thermal or entropy terms and no spin–orbit coupling. They hold for this slab and coverage, and the slab's size wasn't varied for this case.", "The face is one ideal slab, without steps, defects or impurities other than any that its description names, and it carries one such molecule in each cell.", "These are calculated steps on ideal slabs, and no forecast of whether or where a film grows, even where the methods agree. A rule that we built on such steps called 22 of 50 published cases of selective deposition rightly (44%), where always saying “no selectivity” gets 25."], "binding": {"value": {"quantity": "adsorption energy, which is negative where it binds. With its sign turned it's the barrier to desorption, if none lies in the way of adsorption", "eV": {"r²SCAN+rVV10": -1.29, "optB88-vdW": -1.11, "rev-vdW-DF2": -1.11, "RPBE": -0.16}, "agreement": "The slab's 3 methods with dispersion agree on the sign, and span 0.18 eV, or 14% of r²SCAN+rVV10's value. RPBE, without dispersion, has the same sign as r²SCAN+rVV10."}, "relaxed_poses_above_the_lowest_in_r²SCAN+rVV10_eV": "0.00, 0.01, 0.12, 0.12, 0.12, 0.14. These are the relaxations' own energies, before any search for a lower magnetic state.", "held_by": "1 bond between its S and the face's Co", "shortest_distances_Å": {"its S to the face's Co": 2.25}, "states": {"the surface alone": {"bonded_neighbours_Å": {"Co64": "Si75 2.26, Si81 2.27, Si73 2.27, Si48 2.30, Si61 2.30, Si63 2.31, Si55 2.31", "Si73": "Co65 2.26, Co68 2.26, Co64 2.27, Si56 2.60, Si61 2.60, Si55 2.61"}, "bader_charges_e": {"Co64": -1.03, "Si73": 0.41}, "work_function_eV": 5.33, "d_band_centres_from_the_fermi_level_eV": {"Co64": -1.5}, "dipole_e_Å": -0.06}, "the free molecule": {"bonded_neighbours_Å": {"S86": "H96 1.34, C85 1.82"}, "bader_charges_e": {"S86": 0.0}, "homo_lumo_gap_eV": {"r²SCAN+rVV10": 5.37}}, "the bound molecule": {"bonded_neighbours_Å": {"Co64": "S86 2.25, Si81 2.28, Si75 2.30, Si73 2.32, Si63 2.40, Si55 2.40, Si61 2.41, Si48 2.52", "Si73": "Co65 2.20, Co68 2.21, Co64 2.32, Si56 2.52, Si55 2.61, Si61 2.61", "S86": "H96 1.36, C85 1.85, Co64 2.25"}, "bader_charges_e": {"Co64": -0.6, "Si73": 0.45, "S86": -0.01, "sum over the atoms from the gas": 0.08}, "work_function_eV": 4.37, "dipole_e_Å": 0.53}}, "vibrations": {"method": "r²SCAN+rVV10, harmonic, with imaginary wavenumbers written as negative", "moving_atoms": "C4H10S", "zero_point_energy_less_the_reactants_eV": 0.04, "wavenumbers_per_cm": [3098, 3095, 3083, 3040, 3034, 3019, 3013, 2997, 2964, 2528, 1497, 1493, 1480, 1466, 1451, 1401, 1372, 1332, 1317, 1297, 1246, 1221, 1119, 1080, 1060, 1029, 937, 919, 897, 777, 723, 680, 601, 398, 333, 260, 239, 187, 161, 136, 99, 81, 57, 30, 24]}, "positions_Å": "Si55 1.86 7.56 12.18; Si56 0.01 10.85 12.11; Si61 -1.85 7.57 12.18; Co64 0.00 6.49 13.26; Co65 -1.88 9.75 12.94; Co68 1.89 9.75 12.93; Si73 0.01 8.79 13.56; C82 -3.30 3.11 17.83; C83 -1.87 3.34 17.37; C84 -1.65 4.78 16.91; C85 -0.25 4.97 16.35; S86 -0.02 6.61 15.51; H87 -3.55 3.76 18.67; H88 -4.00 3.31 17.02; H89 -3.45 2.08 18.15; H90 -1.64 2.67 16.53; H91 -1.16 3.09 18.17; H92 -2.39 5.01 16.14; H93 -1.83 5.48 17.74; H94 -0.02 4.22 15.59; H95 0.52 4.93 17.12; H96 -1.24 7.10 15.82"}, "reactions": [{"sort": "scission of its S–H bond", "equation": "BuSH → SBu* + H*, by S–H scission", "reacting_bonds": {"where_the_path's_search_began": "with the molecule's H brought to a Co atom bonded to seven Si, and its S to a Co atom bonded to seven Si", "bonds_to_break": ["S86–H96"], "pairs_that_the_search_drew_together": ["H96–Co71", "S86–Co68"]}, "outcome": "One saddle was found on the path.", "values": [{"quantity": "barrier, from the bound molecule to the highest saddle", "eV": {"r²SCAN+rVV10": 0.44, "optB88-vdW": 0.47, "rev-vdW-DF2": 0.45, "RPBE": 0.5}, "agreement": "The slab's 3 methods with dispersion span 0.03 eV, or 7% of r²SCAN+rVV10's value."}, {"quantity": "energy of the highest saddle, from the reactants apart", "eV": {"r²SCAN+rVV10": -0.86, "optB88-vdW": -0.64, "rev-vdW-DF2": -0.66, "RPBE": 0.35}, "agreement": "The slab's 3 methods with dispersion agree on the sign, and span 0.22 eV, or 26% of r²SCAN+rVV10's value. RPBE, without dispersion, has the opposite sign to r²SCAN+rVV10."}, {"quantity": "reaction energy with all the products on the surface, from the reactants apart", "eV": {"r²SCAN+rVV10": -2.44, "optB88-vdW": -2.02, "rev-vdW-DF2": -2.06, "RPBE": -1.08}, "agreement": "The slab's 3 methods with dispersion agree on the sign, and span 0.42 eV, or 17% of r²SCAN+rVV10's value. RPBE, without dispersion, has the same sign as r²SCAN+rVV10."}], "states": [{"state": "the path's start", "is": "a minimum", "energy_eV": -1.15, "lengths_Å": {"S86–H96": 1.35, "H96–Co71": 3.58, "S86–Co68": 3.45}, "bonded_neighbours_Å": {"Co68": "Si49 2.27, Si77 2.27, Si76 2.27, Si73 2.28, Si56 2.29, Si55 2.29, Si59 2.29", "Co71": "Si76 2.26, Si79 2.26, Si80 2.27, Si52 2.28, Si59 2.29, Si58 2.30, Si62 2.30", "S86": "H96 1.35, C85 1.84, Si76 2.32", "H96": "S86 1.35"}, "bader_charges_e": {"Co68": -1.08, "Co71": -1.06, "S86": -0.16, "H96": 0.03, "sum over the atoms from the gas": 0.0}, "work_function_eV": 4.18, "dipole_e_Å": 0.63, "other_bonds_since_the_reactants": "Si76–S86 formed"}, {"state": "the saddle", "is": "a saddle", "energy_eV": -0.86, "lengths_Å": {"S86–H96": 1.59, "H96–Co71": 1.94, "S86–Co68": 3.58}, "imaginary_wavenumber_per_cm": 818, "bonded_neighbours_Å": {"Co68": "Si76 2.26, Si49 2.26, Si77 2.28, Si73 2.28, Si56 2.29, Si59 2.29, Si55 2.30", "Co71": "Si79 2.26, Si80 2.27, Si59 2.30, Si58 2.31, Si62 2.31, Si76 2.32, Si52 2.32", "S86": "H96 1.59, C85 1.82, Si76 2.28", "H96": "S86 1.59"}, "bader_charges_e": {"Co68": -1.07, "Co71": -1.0, "H96": 0.07, "sum over the atoms from the gas": -0.23}, "work_function_eV": 4.51, "dipole_e_Å": 0.43, "other_bonds_since_the_reactants": "Si76–S86 formed"}, {"state": "the path's end", "is": "a minimum", "energy_eV": -2.44, "lengths_Å": {"S86–H96": 3.8, "H96–Co71": 1.58, "S86–Co68": 3.77}, "bonded_neighbours_Å": {"Co68": "Si76 2.23, Si49 2.27, Si77 2.29, Si56 2.29, Si55 2.30, Si73 2.30, Si59 2.30", "Co71": "H96 1.58, Si76 2.22, Si80 2.28, Si79 2.28, Si58 2.33, Si62 2.34, Si59 2.34, Si52 2.36", "S86": "C85 1.83, Si76 2.19, Co67 2.31", "H96": "Co71 1.58, Si80 1.75"}, "bader_charges_e": {"Co68": -1.03, "Co71": -0.87, "S86": -0.61, "H96": -0.42, "sum over the atoms from the gas": -0.94}, "work_function_eV": 4.53, "dipole_e_Å": 0.43, "other_bonds_since_the_reactants": "Co67–S86, Si76–S86 and Si80–H96 formed"}], "vibrations_at_its_top": {"method": "r²SCAN+rVV10, harmonic, with imaginary wavenumbers written as negative", "moving_atoms": "C4H10CoSSi", "zero_point_energy_less_the_reactants_eV": -0.1, "wavenumbers_per_cm": [3097, 3081, 3074, 3044, 3021, 3010, 2998, 2988, 2983, 1496, 1491, 1480, 1469, 1441, 1400, 1376, 1332, 1319, 1299, 1234, 1220, 1118, 1078, 1062, 1026, 928, 915, 898, 778, 763, 725, 697, 420, 398, 339, 324, 316, 266, 255, 230, 206, 194, 177, 149, 128, 102, 68, 54, 39, 19, -822]}, "positions_Å": {"the saddle": "Si49 1.88 9.75 10.56; Si52 5.64 9.75 10.62; Si55 1.86 7.56 12.14; Si56 -0.01 10.84 12.12; Si58 5.66 7.59 12.16; Si59 3.78 10.83 12.15; Si62 7.53 10.84 12.13; Co68 1.87 9.75 12.82; Co71 5.66 9.76 12.94; Si73 0.00 8.67 13.55; Si76 3.71 8.63 13.50; Si77 1.87 11.91 13.55; Si79 7.54 8.67 13.57; Si80 5.66 11.93 13.59; C82 4.69 4.37 17.54; C83 5.40 5.69 17.27; C84 4.42 6.77 16.83; C85 5.13 8.03 16.37; S86 3.96 9.24 15.68; H87 3.94 4.47 18.33; H88 4.18 4.01 16.64; H89 5.40 3.59 17.85; H90 6.15 5.55 16.49; H91 5.94 6.02 18.16; H92 3.82 6.38 15.99; H93 3.72 7.00 17.63; H94 5.88 7.81 15.60; H95 5.64 8.54 17.20; H96 4.99 10.00 14.75", "the path's end": "Si49 1.88 9.75 10.55; Si55 1.90 7.56 12.16; Si56 -0.01 10.83 12.12; Si59 3.78 10.89 12.12; Co67 3.75 6.45 13.13; Co68 1.89 9.76 12.82; Co71 5.63 9.77 13.02; Si73 -0.01 8.68 13.54; Si76 3.73 8.73 13.55; Si77 1.88 11.94 13.54; Si80 5.64 11.97 13.61; C82 7.14 4.76 18.06; C83 6.77 6.12 17.48; C84 5.37 6.12 16.87; C85 5.07 7.44 16.19; S86 3.50 7.37 15.24; H87 6.44 4.46 18.84; H88 7.12 3.99 17.28; H89 8.14 4.77 18.49; H90 7.49 6.40 16.70; H91 6.84 6.89 18.26; H92 5.31 5.30 16.14; H93 4.62 5.90 17.64; H94 5.87 7.72 15.50; H95 4.94 8.25 16.91; H96 5.61 10.43 14.46"}}, {"sort": "scission of its C–S bond", "equation": "BuSH → C₄H₈* + HS* + H*, in which further bonds part too", "reacting_bonds": {"where_the_path's_search_began": "with the molecule's C brought to a Si atom bonded to three Co and three Si, and its S to a Co atom bonded to seven Si", "bonds_to_break": ["C85–S86"], "pairs_that_the_search_drew_together": ["C85–Si76", "S86–Co68"]}, "outcome": "One saddle was found on the path.", "doubts": ["Some of these results are doubtful; see the notes after them."], "values": [{"quantity": "barrier, from the bound molecule to the highest saddle", "eV": {"r²SCAN+rVV10": 1.09, "optB88-vdW": 1.07, "rev-vdW-DF2": 1.06, "RPBE": 1.17}, "agreement": "The slab's 3 methods with dispersion span 0.03 eV, or 3% of r²SCAN+rVV10's value."}, {"quantity": "energy of the highest saddle, from the reactants apart", "eV": {"r²SCAN+rVV10": -0.2, "optB88-vdW": -0.04, "rev-vdW-DF2": -0.06, "RPBE": 1.01}, "agreement": "The slab's 3 methods with dispersion agree on the sign, and span 0.16 eV, or 80% of r²SCAN+rVV10's value. RPBE, without dispersion, has the opposite sign to r²SCAN+rVV10."}, {"quantity": "reaction energy with all the products on the surface, from the reactants apart", "eV": {"r²SCAN+rVV10": -1.47, "optB88-vdW": -1.23, "rev-vdW-DF2": -1.2, "RPBE": -0.31}, "agreement": "The slab's 3 methods with dispersion agree on the sign, and span 0.27 eV, or 18% of r²SCAN+rVV10's value. RPBE, without dispersion, has the same sign as r²SCAN+rVV10."}], "states": [{"state": "the saddle", "is": "a saddle", "energy_eV": -0.2, "lengths_Å": {"C85–S86": 2.61, "C85–Si76": 3.73, "S86–Co68": 2.3}, "imaginary_wavenumber_per_cm": 109, "bonded_neighbours_Å": {"Co68": "Si77 2.29, Si73 2.30, Si56 2.32, Si76 2.33, Si59 2.36, Si55 2.37, Si49 2.40, S86 2.30", "Si76": "Co71 2.21, Co67 2.22, Co68 2.33, S86 2.23, Si58 2.58, Si55 2.59, Si59 2.60", "C85": "H95 1.08, H94 1.08, C84 1.42", "S86": "H96 1.36, Si76 2.23, Co68 2.30"}, "bader_charges_e": {"Co68": -0.74, "Si76": 0.85, "C85": -0.04, "S86": -0.51, "sum over the atoms from the gas": -0.34}, "moments_muB": {"cell": 0.2, "Co68": 0.02, "Si76": -0.01, "C85": 0.23, "S86": 0.01}, "work_function_eV": 4.27, "dipole_e_Å": 0.59}, {"state": "the path's end", "is": "a minimum", "energy_eV": -1.47, "lengths_Å": {"C85–S86": 4.57, "C85–Si76": 5.25, "S86–Co68": 2.31}, "bonded_neighbours_Å": {"Co68": "Si77 2.29, Si73 2.30, Si76 2.33, Si56 2.33, Si59 2.37, Si55 2.38, Si49 2.41, S86 2.31", "Si76": "S86 2.21, Co71 2.22, Co67 2.22, Co68 2.33, Si58 2.56, Si59 2.59, Si55 2.62", "C85": "H95 1.08, H94 1.09, C84 1.33", "S86": "H96 1.36, Si76 2.21, Co68 2.31"}, "bader_charges_e": {"Co68": -0.7, "Si76": 0.92, "C85": -0.06, "S86": -0.55, "sum over the atoms from the gas": -0.95}, "work_function_eV": 4.82, "dipole_e_Å": 0.26, "other_bonds_since_the_reactants": "Co67–H92, Si75–H92 and Si76–S86 formed, and C84–H92 parted"}], "notes_on_the_results": {"doubts": ["By the path's end, Co67–H92 and Si75–H92 formed, and C84–H92 parted too. The energies include that.", "The single point of the saddle has a force of 0.28 eV/Å, where the run that made its structure had 0.01. That run had no spin, and the single point has moments."]}}], "other_sorts_that_were_searched": [{"sort": "scission of one of its C–H bonds", "equation": "BuSH → C₄H₉S* + H*, by C–H scission", "outcome": "The potential ranked it behind those above, so DFT didn't follow it."}], "rates": {"about": "Rates are by transition-state theory, from each named method's energies on r²SCAN+rVV10's structures, with a value for each temperature. The spread is the range of the methods' logarithms. rev-vdW-DF2 and optB88-vdW are close kin, so their agreement shows little. Gases are ideal, with their translation, rigid rotation, symmetry number and spin. Calculated vibrations are r²SCAN+rVV10's harmonic ones, of the whole molecule and of the surface's light atoms that it engages. A small imaginary one counts as real, and any under 50 cm⁻¹ is raised to that. Estimated vibrations come from a rule of ours, which turns a gas's rigid motions into soft vibrations and is fitted to calculated ones, so their prefactors are only typical ones. On 919 calculated states, most of them outside that fit, it misses the free energy's thermal part by 12% on average (about 13-fold in a rate at 280 °C), and by far more with bulky ligands, so it's shifted to match a like calculated state where there is one. Every site is taken to cover 0.2 nm², to match the calculated one, to ignore its neighbours and to trap each molecule that strikes it while it's empty. Desorption follows from that by detailed balance. “At once” marks a constant over kT/h, about 10¹³ s⁻¹, where this theory fails and no spread is given. A reaction's rate is how fast an unreacted site is converted for good, if that were its only reaction. A product can fall back until its by-product leaves, or until a further step uses it up, which is assumed to take a second. Only the time that a site spends unreacted is counted, so a rate can exceed that step's. An H atom that splits off an arriving molecule on a metal is assumed not to return. The rate includes the wait for a molecule, so it can't exceed the collisions, and methods that all reach that limit may still differ on the barrier. Tunnelling, other conformers and a weakly bound molecule's free gliding are left out, so the spread isn't the whole error. These are single steps on an ideal face, and not rates of growth.", "celsius": [150, 250, 350, 450], "gas_pressure_Pa": 10, "log10_collisions_with_a_site_per_second": [4.4, 4.4, 4.3, 4.3], "the_whole_molecule": {"vibrations": "calculated", "entropy_of_adsorption_J_per_mol_K_at_250_C_and_1_bar": -185, "desorption": {"log10_prefactor_per_second_at_250_C": 17.9, "arrhenius_activation_energy_eV_at_250_C": {"r²SCAN+rVV10": 1.19, "rev-vdW-DF2": 1.01, "optB88-vdW": 1.0}, "log10_rate_constant_per_second": {"r²SCAN+rVV10": [3.7, 6.4, 8.2, 9.5], "rev-vdW-DF2": [5.8, 8.2, 9.7, 10.8], "optB88-vdW": [5.9, 8.2, 9.7, 10.8], "spread": [2.2, 1.8, 1.5, 1.3]}}, "log10_share_of_sites_taken_if_it_did_not_react": {"r²SCAN+rVV10": [-0.1, -2.0, -3.9, -5.2], "rev-vdW-DF2": [-1.4, -3.8, -5.3, -6.5], "optB88-vdW": [-1.4, -3.8, -5.4, -6.5], "spread": [1.3, 1.8, 1.5, 1.3]}}, "reactions": [{"equation": "BuSH → SBu* + H*, by S–H scission", "note": "By r²SCAN+rVV10 at 450 °C its H could return within a second, so its rate holds only if that H is carried off.", "vibrations": "calculated", "over_its_transition_state_from_the_bound_molecule": {"log10_prefactor_per_second_at_250_C": 13.3, "arrhenius_activation_energy_eV_at_250_C": {"r²SCAN+rVV10": 0.33, "rev-vdW-DF2": 0.34, "optB88-vdW": 0.37}, "log10_rate_constant_per_second": {"r²SCAN+rVV10": [9.4, 10.1, 10.7, 11.0], "rev-vdW-DF2": [9.3, 10.0, 10.6, 11.0], "optB88-vdW": [9.0, 9.8, 10.4, 10.8], "spread": [0.3, 0.3, 0.2]}}, "log10_reverse_rate_constant_per_second": {"r²SCAN+rVV10": [-4.3, -0.8, 1.5, 3.3], "rev-vdW-DF2": [-2.2, 0.9, 3.0, 4.5], "optB88-vdW": [-1.9, 1.1, 3.2, 4.7], "spread": [2.4, 1.9, 1.7]}, "log10_chance_that_a_colliding_molecule_reacts_before_it_leaves": {"r²SCAN+rVV10": [0.0, 0.0, 0.0, 0.0], "rev-vdW-DF2": [0.0, 0.0, -0.1, -0.2], "optB88-vdW": [0.0, 0.0, -0.1, -0.3], "spread": [0.0, 0.0, 0.1, 0.3]}, "log10_rate_per_site_per_second_if_it_were_the_only_reaction": {"r²SCAN+rVV10": [4.4, 4.4, 4.3, 4.3], "rev-vdW-DF2": [4.4, 4.4, 4.3, 4.1], "optB88-vdW": [4.4, 4.4, 4.3, 4.0], "spread": [0.0, 0.0, 0.0, 0.3]}}, {"equation": "BuSH → C₄H₈* + HS* + H*, in which further bonds part too", "note": "By r²SCAN+rVV10 at 250 °C its product mostly falls back, so its rate rests on the assumed further step, and would be higher if that is quicker, as when its parts move apart on the metal or one of them desorbs.", "vibrations": "calculated and estimated", "over_its_transition_state_from_the_bound_molecule": {"log10_prefactor_per_second_at_250_C": 13.3, "log10_rate_constant_per_second": {"r²SCAN+rVV10": [1.6, 3.8, 5.3, 6.4], "rev-vdW-DF2": [2.0, 5.6, 6.7], "optB88-vdW": [1.9, 4.1, 5.6, 6.6]}}, "log10_rate_per_site_per_second_if_it_were_the_only_reaction": {"rev-vdW-DF2": [-3.0, -4.8, -6.1], "optB88-vdW": [-0.1, -2.7, -4.6, -5.9]}}]}, "run_times": ["placing of the adsorbate's starts, by geometry alone: 3 s on 4 vCPUs (AMD EPYC).", "relaxations with a learned potential, and not DFT, 2 runs (96 atoms): 3 to 24 s each on one shared H100.", "anneals by molecular dynamics, and relaxations with a learned potential, and not DFT, 3 runs (96 atoms): 13 to 78 s each on one shared H100.", "search for poses with the learned potential PET-MAD-S 1.6.0 and D3 (96 atoms): 1,573 s on 16 vCPUs (AMD EPYC).", "r²SCAN+rVV10 relaxation in our DFT code, with the learned potential PET-MAD choosing the steps, 8 runs (81 to 96 atoms): 141 to 567 s each on 16 vCPUs (AMD EPYC, Intel Xeon).", "r²SCAN+rVV10 single point in our DFT code, with a search for lower electronic states, 9 runs (81 to 96 atoms): 394 to 1,554 s each on 16 vCPUs (AMD EPYC, Intel Xeon).", "r²SCAN+rVV10 relaxation of a molecule in our DFT code, with the learned potential PET-MAD choosing the steps (15 atoms): 24 s on 8 vCPUs (AMD EPYC).", "r²SCAN+rVV10 single point of a molecule in our DFT code, with a search for lower electronic states (15 atoms): 36 s on 8 vCPUs (AMD EPYC).", "search for the step's paths with the learned potential PET-MAD and D3(BJ), 3 runs (96 atoms): 3,885 to 5,329 s each on 16 vCPUs (AMD EPYC).", "r²SCAN+rVV10 search for saddles and their ends in our DFT code, with the learned potential PET-MAD choosing the steps, 2 runs (96 atoms): 1,283 to 3,978 s each on 32 vCPUs (AMD EPYC).", "rev-vdW-DF2 single point of a molecule in our DFT code, with a search for lower electronic states (15 atoms): 18 s on 8 vCPUs (AMD EPYC).", "optB88-vdW single point of a molecule in our DFT code, with a search for lower electronic states (15 atoms): 19 s on 8 vCPUs (AMD EPYC).", "RPBE single point of a molecule in our DFT code, with a search for lower electronic states (15 atoms): 11 s on 8 vCPUs (AMD EPYC).", "rev-vdW-DF2 single point in our DFT code, with a search for lower electronic states, 2 runs (81 to 96 atoms): 187 to 855 s each on 16 vCPUs (AMD EPYC, Intel Xeon).", "optB88-vdW single point in our DFT code, with a search for lower electronic states, 2 runs (81 to 96 atoms): 211 to 328 s each on 16 vCPUs (AMD EPYC, Intel Xeon).", "RPBE single point in our DFT code, with a search for lower electronic states, 2 runs (81 to 96 atoms): 244 to 517 s each on 16 vCPUs (AMD EPYC, Intel Xeon).", "rev-vdW-DF2 single points on 3 structures in our DFT code, with a search for lower electronic states, 2 runs (96 atoms): 675 to 2,211 s each on 16 vCPUs (AMD EPYC, Intel Xeon).", "optB88-vdW single points on 3 structures in our DFT code, with a search for lower electronic states, 2 runs (96 atoms): 1,875 to 1,995 s each on 16 vCPUs (Intel Xeon).", "RPBE single points on 3 structures in our DFT code, with a search for lower electronic states, 2 runs (96 atoms): 687 to 792 s each on 16 vCPUs (AMD EPYC, Intel Xeon).", "r²SCAN+rVV10 force constants by finite differences in our DFT code, 8 runs (81 to 96 atoms): 366 to 3,845 s each on 16 vCPUs (AMD EPYC, Intel Xeon).", "r²SCAN+rVV10 force constants by finite differences in our DFT code (15 atoms): 335 s on 8 vCPUs (AMD EPYC)."]}